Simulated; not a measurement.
{"formula": "La3Rh2Ga3", "space_group": "C2/m", "property": "relaxed structure and formation energy", "method": {"name": "r²SCAN", "program": "dft", "known_error": "On alloys and other crystals with few anions or none in our tests, it missed measured formation enthalpies by 0.05 eV per atom and volumes by 1.5% on average. Its competing phases and elements may have used any of our builds. Put on one zero, their energies agreed within 0.13 meV per atom in nine of ten, but about one magnetic run in fifty ended in another state."}, "notes": ["A learned potential took the relaxation's first steps, and DFT finished it. No distortion of lower symmetry was looked for, except any that an order of spins or orbitals brings, so the crystal may be unstable against one.", "The hull is built from a list of measured and predicted phases of these elements, in the same method. Most of those were relaxed by a learned potential and then loosely by DFT, which in a few left the potential's cell as it was.", "In our tests the cohesive energies of 22 transition metals missed by 0.4 eV per atom on average, and a compound carries its elements' errors in proportion.", "The states at the Fermi level are averaged over about 0.1 eV.", "A label such as La1 counts that element's sites, in the structure's order.", "The formation energy is relative to double hcp La, fcc Rh and α-Ga.", "Our list of phases has no other structure of this formula, so none was compared."], "values": {"formation_energy_eV_per_atom": -0.796, "energy_above_hull_meV_per_atom": 48, "cohesive_energy_eV_per_atom": 4.7, "band_gap_eV": 0.0, "states_at_fermi_level_per_eV_per_atom": 0.47, "unenhanced_sommerfeld_coefficient_mJ_per_K2_per_mol_of_atoms": 1.11, "density_g_per_cm3": 7.31, "volume_Å3_per_atom": 23.61, "magnetic_order": "none", "dimensions_of_bonding": 3, "is_polar": false, "nearest_neighbours_Å": {"Rh–Ga": 2.5, "La–Rh": 2.71, "La–Ga": 3.24, "Ga–Ga": 3.39}, "neighbours": {"La1": "8 Ga (4 at 3.24 and 4 at 3.44 Å), 2 Rh at 3.39 Å and 4 La (2 at 3.61 and 2 at 3.71 Å)", "La2": "4 Rh (1 at 2.71, 1 at 2.73 and 2 at 3.35 Å, the nearest two 145° apart), 7 Ga at 3.42 to 3.49 Å and 4 La (1 at 3.61, 1 at 3.71 and 2 at 3.89 Å)", "Rh": "3 Ga (2 at 2.50 and 1 at 2.66 Å), 5 La (2 at 2.71 to 2.73 and 3 at 3.35 to 3.39 Å) and 2 Rh at 2.90 Å", "Ga1": "2 Ga at 3.39 Å and 8 La (4 at 3.43 and 4 at 3.44 Å)", "Ga2": "3 Rh (2 at 2.50 and 1 at 2.66 Å), 7 La at 3.24 to 3.49 Å and 1 Ga at 3.39 Å"}, "lowest_mixture_of_other_formulas": [{"formula": "La3Rh2Ga2", "space_group": "Pbcm", "share_of_atoms": 0.438, "formation_energy_eV_per_atom": -0.822, "structure_is_from": "the Materials Project"}, {"formula": "LaRhGa", "space_group": "Pnma", "share_of_atoms": 0.375, "formation_energy_eV_per_atom": -0.883, "structure_is_by_analogy": true}, {"formula": "LaGa2", "space_group": "P6/mmm", "share_of_atoms": 0.188, "formation_energy_eV_per_atom": -0.819, "structure_is_from": "the Materials Project"}], "energy_above_that_mixture_meV_per_atom": 48}, "structure": {"cell": {"a": 16.353, "b": 4.519, "c": 5.19, "beta": 99.94}, "sites": [["La", "2a", 0, 0, 0], ["La", "4i", 0.16, 0, 0.5732], ["Rh", "4i", 0.2103, 0, 0.102], ["Ga", "2d", 0, 0.5, 0.5], ["Ga", "4i", 0.3564, 0, 0.9446]], "relaxed_in": "r²SCAN", "before_relaxation": {"source": "a calculated one from the Alexandria database", "space_group": "C2/m", "cell": {"a": 16.338, "b": 4.519, "c": 5.228, "beta": 100.3}, "sites": [["La", "2a", 0, 0, 0], ["La", "4i", 0.1601, 0, 0.5785], ["Rh", "4i", 0.2127, 0, 0.1098], ["Ga", "2d", 0, 0.5, 0.5], ["Ga", "4i", 0.3588, 0, 0.9382]]}}, "notes_on_the_results": {"notes": ["No lower state came from starting with parallel spins."]}, "run_times": {"relaxation_and_ground_state": ["The learned potential PET-MAD, first guess at the structure, which DFT may not use (8 atoms): 9 s on 4 vCPUs (AMD EPYC).", "r²SCAN single point, 2 runs (8 atoms): 11 s (196 k-points, light settings) and 21 s (60 k-points, spin-polarised) on 4 vCPUs (Intel Xeon).", "r²SCAN single point, 3 runs (8 atoms): from 5 s (196 k-points, spin-polarised, light settings) to 7 s (540 k-points) on 16 vCPUs (AMD EPYC), summing to 17 s.", "r²SCAN relaxation (8 atoms, 192 k-points, 7 steps): 18 s on 16 vCPUs (Intel Xeon).", "r²SCAN single point with band energies (8 atoms, 240 k-points, bands at 341 k-points): 8 s on 16 vCPUs (AMD EPYC).", "Together these used 14 vCPU-minutes."]}}